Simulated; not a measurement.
{"formula": "Ge2TeSe", "space_group": "Pm", "property": "phonon spectrum", "method": {"name": "harmonic phonons by finite displacements in r²SCAN+rVV10", "program": "The DFT code for the forces and phonopy 4.13 for the dynamical matrices, with our own scripts for the force constants, their interpolation and the sums", "known_error": "In our tests on crystals that r²SCAN makes metals without moments, the entropy at 298 K was typically 2% from the measured one and at worst 13% too low (13 crystals), the highest optical frequency at Γ, without any longitudinal shift, typically 4% and at worst 14% (14), and the zone's boundary wasn't tested. Those tests had phonopy's usual interpolation, and not this one, which hasn't been tested against measurement. It's least sure for the softest sound waves, which it can make too stiff or too soft, and so for the displacements, above all in layers, chains or molecules."}, "notes": ["The force constants are from frozen waves at 10 distinct wavevectors, on a superlattice that is at least 11 Å across.", "The electrons are smeared by 0.15 eV, which weakens any anomaly that comes from the Fermi surface.", "The sums over the modes are given whether or not the crystal survives to each temperature, and leave out anharmonicity, thermal expansion and the electrons' part.", "The k-points can move a metal's low modes far: in our tests a denser mesh raised one by half in one metal, and made a large imaginary one real in another.", "An instability that the Fermi surface causes between the calculated wavevectors could be missed, as could a weak one to a uniform strain.", "The Debye temperature is that of a Debye spectrum with the same mean frequency, and can lie far from the usual one, which rests on the sound waves.", "Wavevectors q are in the reciprocal axes of the conventional cell.", "The values leave out spin–orbit coupling."], "caution": "Some of these results are doubtful; see the notes after them.", "values": {"has_imaginary_modes": false, "highest_frequency_cm-1": 204, "optical_frequencies_at_gamma_cm-1": [61, 62, 86, 93, 105, 111, 121, 162, 178], "frequencies_at_zone_boundary_cm-1": {"q = (0, 0, 1/2)": [32, 34, 50, 54, 75, 99, 113, 119, 124, 158, 172, 194], "q = (1/2, 0, 0)": [45, 56, 64, 80, 84, 102, 121, 139, 150, 162, 179, 195], "q = (1/2, 1/2, 0)": [57, 59, 62, 68, 89, 90, 94, 122, 124, 128, 148, 167], "q = (1/2, 0, 1/2)": [58, 59, 80, 90, 102, 106, 137, 141, 155, 175, 190, 204], "q = (0, 1/2, 0)": [61, 70, 85, 87, 104, 109, 116, 142, 153, 154, 177, 181], "q = (1/2, 1/2, 1/2)": [63, 68, 78, 84, 86, 100, 119, 123, 136, 137, 150, 183], "q = (0, 1/2, 1/2)": [73, 83, 89, 101, 107, 110, 133, 144, 158, 160, 191, 198]}, "dispersion_cm-1": {"(ζ, 0, 0)": {"ζ = 0": [0, 0, 0, 61, 62, 86, 93, 105, 111, 121, 162, 178], "ζ = 1/8*": [17, 23, 30, 61, 66, 85, 101, 112, 120, 130, 162, 180], "ζ = 1/4*": [31, 41, 55, 68, 74, 85, 112, 125, 137, 151, 163, 186], "ζ = 3/8*": [41, 52, 65, 77, 79, 96, 119, 135, 147, 162, 172, 192], "ζ = 1/2": [45, 56, 64, 80, 84, 102, 121, 139, 150, 162, 179, 195]}, "(0, ζ, 0)": {"ζ = 0": [0, 0, 0, 61, 62, 86, 93, 105, 111, 121, 162, 178], "ζ = 1/8*": [18, 27, 43, 66, 73, 87, 97, 113, 126, 127, 161, 177], "ζ = 1/4*": [37, 52, 76, 78, 86, 90, 106, 126, 140, 151, 159, 176], "ζ = 3/8*": [52, 72, 76, 90, 98, 102, 113, 138, 151, 154, 170, 179], "ζ = 1/2": [61, 70, 85, 87, 104, 109, 116, 142, 153, 154, 177, 181]}, "(0, 0, ζ)": {"ζ = 0": [0, 0, 0, 61, 62, 86, 93, 105, 111, 121, 162, 178], "ζ = 1/8*": [12, 13, 29, 60, 62, 87, 102, 106, 112, 126, 164, 179], "ζ = 1/4*": [22, 24, 54, 57, 59, 90, 110, 116, 116, 139, 168, 183], "ζ = 3/8*": [29, 31, 53, 56, 70, 96, 112, 118, 123, 153, 171, 190], "ζ = 1/2": [32, 34, 50, 54, 75, 99, 113, 119, 124, 158, 172, 194]}}, "density_of_states": {"bin_width_cm-1": 20, "percent_of_modes": [0, 2, 9, 18, 16, 9, 15, 11, 11, 7, 0]}, "mean_frequency_cm-1": 112, "mean_frequency_by_element_cm-1": {"Ge": 117, "Te": 98, "Se": 117}, "debye_temperature_of_the_mean_frequency_K": 215, "widest_gap_cm-1": 0, "zero_point_energy_meV_per_atom": 20.8, "vibrational_free_energy_meV_per_atom": {"50 K": 20, "100 K": 13, "200 K": -14, "298 K": -53, "600 K": -217, "1000 K": -494}, "vibrational_entropy_J_per_K_mol_atoms": {"50 K": 6.8, "100 K": 18.0, "200 K": 33.3, "298 K": 42.8, "600 K": 60.0, "1000 K": 72.7}, "isochoric_heat_capacity_J_per_K_mol_atoms": {"50 K": 12.0, "100 K": 19.9, "200 K": 23.5, "298 K": 24.3, "600 K": 24.8, "1000 K": 24.9}, "isochoric_specific_heat_at_298_K_J_per_g_K": 0.276, "mean_on_site_force_constant_N_per_m": {"Ge": 67, "Te": 80, "Se": 75}, "rms_displacement_along_one_axis_at_298_K_Å": {"Ge": 0.119, "Te": 0.1, "Se": 0.119}, "rms_displacement_along_one_axis_at_0_K_Å": {"Ge": 0.049, "Te": 0.04, "Se": 0.048}, "rms_displacement_by_axis_at_298_K_Å": {"Ge": {"a": 0.12, "b": 0.118, "c": 0.118}, "Te": {"a": 0.103, "b": 0.094, "c": 0.102}, "Se": {"a": 0.127, "b": 0.115, "c": 0.117}}}, "structure": {"cell": {"a": 4.276, "b": 4.045, "c": 5.91, "beta": 94.32}, "sites": [["Ge", "1a", 0, 0, 0], ["Ge", "1b", 0.4645, 0.5, 0.4688], ["Te", "1a", 0.9223, 0, 0.5162], ["Se", "1b", 0.3965, 0.5, 0.03]], "relaxed_in": "r²SCAN+rVV10", "starting_structure": "an ordered model of a disordered alloy, made by putting other elements into a structure from the Materials Project or the Crystallography Open Database and relaxing it with the learned potential PET-OMat"}, "ground_state": {"method": "r²SCAN+rVV10", "program": "dft", "energy_above_hull_meV_per_atom": 58, "magnetic_order": "none"}, "notes_on_the_results": {"notes": ["For the interpolation, each force constant is shared among its pair's periodic images, with weights that fall as the seventh power of their distance, and the shares are then adjusted to meet Born and Huang's conditions of rotational invariance and zero stress. That leaves the modes at the superlattice's own wavevectors as they were calculated.", "The zone's boundary is listed only where a wave doubles the cell. The softest mode there has 42% of its kinetic energy on Ge, 33% on Te and 25% on Se, and moves the atoms mostly along a. Ge moves furthest.", "The spectrum has no gap wider than 6 cm⁻¹.", "It's calculated as a metal, without LO–TO splitting, so if the real crystal has a gap, the top of each band of modes may be too low.", "The dispersion's lines are in the reciprocal axes of the conventional cell, and run from Γ up to the wave that doubles the primitive cell. A point with * is interpolated, which is least sure for the lowest branches, and can make a real mode imaginary, or an imaginary one real.", "The remaining notes are on the crystal's structure and ground state.", "The ground state's bands, in r²SCAN+rVV10, touch or overlap only slightly, and that functional can close a real gap."]}, "run_times": {"this_property": ["r²SCAN+rVV10 single point, 89 runs: from 13 s (4 atoms, 1,536 k-points) to 1.8 min (16 atoms, 384 k-points) on 16 vCPUs, summing to 70 min.", "phonopy, phonon spectrum and thermal properties from given force constants (4 atoms): 2 s on 4 vCPUs (Intel Xeon).", "phonopy, phonon spectrum and thermal properties from given force constants (4 atoms): 1 s on 1 vCPU (Intel Xeon).", "phonopy, phonon density of states from given force constants (4 atoms): 1 s on 1 vCPU (Intel Xeon).", "phonopy, phonon dispersion from given force constants (4 atoms): 1 s on 1 vCPU (Intel Xeon).", "Together these used 19 vCPU-hours."]}}